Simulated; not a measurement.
{"formula": "C31H26N2O4S2", "space_group": "P1", "property": "band gap", "method": {"name": "HSE06, without phonons or spin–orbit coupling, but for the values that name the coupling", "program": "dft", "known_error": ""}, "notes": ["Coordinates of k are in the reciprocal axes of the conventional cell."], "caution": "The crystal's structure or ground state is in some doubt; see the notes after the results.", "values": {"band_gap_eV": 1.7, "gap_type": "direct", "valence_top_at": "zone-boundary point k = (0, 0.5, 0.5)", "conduction_bottom_at": "zone-boundary point k = (0, 0.5, 0.5)", "least_direct_gap_eV": 1.7, "band_gap_with_spin_orbit_eV": 1.7}, "structure": {"cell": {"a": 7.138, "b": 8.367, "c": 10.429, "alpha": 77.95, "beta": 87.24, "gamma": 88.21}, "sites": [["C", "1a", 0, 0, 0], ["C", "1a", 0.006, 0.8491, 0.0911], ["C", "1a", 0.0272, 0.5384, 0.7857], ["C", "1a", 0.0971, 0.3438, 0.6881], ["C", "1a", 0.1509, 0.3693, 0.4421], ["C", "1a", 0.1722, 0.1154, 0.5724], ["C", "1a", 0.2005, 0.4982, 0.7023], ["C", "1a", 0.2235, 0.2539, 0.3595], ["C", "1a", 0.2349, 0.1034, 0.4366], ["C", "1a", 0.3538, 0.1373, 0.1617], ["C", "1a", 0.3655, 0.987, 0.2392], ["C", "1a", 0.3793, 0.7403, 0.8995], ["C", "1a", 0.4133, 0.1235, 0.0254], ["C", "1a", 0.4366, 0.8706, 0.1575], ["C", "1a", 0.4905, 0.8909, 0.9133], ["C", "1a", 0.5554, 0.6856, 0.8262], ["C", "1a", 0.5762, 0.3967, 0.5045], ["C", "1a", 0.5798, 0.247, 0.5972], ["C", "1a", 0.6475, 0.4047, 0.3792], ["C", "1a", 0.6559, 0.1087, 0.5629], ["C", "1a", 0.6736, 0.7961, 0.891], ["C", "1a", 0.7251, 0.2631, 0.3401], ["C", "1a", 0.732, 0.1107, 0.4339], ["C", "1a", 0.7905, 0.2692, 0.211], ["C", "1a", 0.8079, 0.9688, 0.3962], ["C", "1a", 0.8199, 0.8122, 0.4961], ["C", "1a", 0.8609, 0.1294, 0.171], ["C", "1a", 0.8693, 0.9764, 0.2644], ["C", "1a", 0.9105, 0.4274, 0.7201], ["C", "1a", 0.9287, 0.1363, 0.0396], ["C", "1a", 0.943, 0.8375, 0.2187], ["H", "1a", -0.0167, 0.6662, 0.7727], ["H", "1a", 0.0443, 0.4885, 0.8901], ["H", "1a", 0.0516, 0.0065, 0.8995], ["H", "1a", 0.0612, 0.7407, 0.0597], ["H", "1a", 0.1319, 0.243, 0.7687], ["H", "1a", 0.2113, 0.5865, 0.6094], ["H", "1a", 0.2498, 0.7645, 0.8473], ["H", "1a", 0.3351, 0.4786, 0.7482], ["H", "1a", 0.3562, 0.6576, 0.9941], ["H", "1a", 0.4664, 0.9916, 0.8301], ["H", "1a", 0.5152, 0.5053, 0.5326], ["H", "1a", 0.5219, 0.2422, 0.6961], ["H", "1a", 0.549, 0.73, 0.7203], ["H", "1a", 0.5908, 0.5554, 0.8464], ["H", "1a", 0.6418, 0.5184, 0.3072], ["H", "1a", 0.6561, -0.0051, 0.6348], ["H", "1a", 0.6822, 0.7558, 0.5149], ["H", "1a", 0.7246, 0.7288, 0.9842], ["H", "1a", 0.7883, 0.8647, 0.8343], ["H", "1a", 0.7852, 0.3848, 0.1406], ["H", "1a", 0.8024, 0.3513, 0.7779], ["H", "1a", 0.8656, 0.8339, 0.5893], ["H", "1a", 0.8507, 0.4972, 0.6308], ["H", "1a", 0.9179, 0.724, 0.4656], ["H", "1a", 0.9225, 0.2533, 0.9716], ["H", "1a", 0.9517, 0.72, 0.2852], ["O", "1a", 0.1187, 0.5142, 0.4057], ["O", "1a", 0.1628, 0.0042, 0.6681], ["O", "1a", 0.4203, 0.2334, 0.9288], ["O", "1a", 0.4702, 0.726, 0.1947], ["N", "1a", 0.1265, 0.2787, 0.57], ["N", "1a", 0.4591, 0.9599, 0.0291], ["S", "1a", 0.2823, 0.3258, 0.1939], ["S", "1a", 0.3097, 0.9155, 0.405]], "relaxed_in": "r²SCAN+rVV10", "starting_structure": "a measured one from the Crystallography Open Database"}, "ground_state": {"method": "r²SCAN+rVV10", "program": "dft", "energy_above_hull_meV_per_atom": 215, "band_gap_eV": 1.04, "magnetic_order": "none"}, "notes_on_the_results": {"notes": ["The valence bands are as high at the zone-boundary point k = (0, 0.5, 0), to within 0.01 eV.", "The conduction bands are as low at the zone-boundary point k = (0, 0, 0.5), to within 0.01 eV.", "Spin–orbit coupling doesn't change the gap in r²SCAN on this structure, and so is taken not to change HSE06's.", "The remaining notes are on the crystal's structure and ground state.", "The crystal's relaxation moved far from the starting structure."]}, "run_times": {"this_property": ["HSE06 single point with band energies (65 atoms, 18 k-points, bands at 6 k-points): 45 s on 32 vCPUs (AMD EPYC).", "r²SCAN single point, 2 runs (65 atoms): 12 s (18 k-points) and 31 s (72 k-points) on 16 vCPUs (AMD EPYC).", "r²SCAN single point with band energies, 2 runs (65 atoms, 18 k-points): 45 s (bands at 73 k-points) and 50 s (bands at 96 k-points) on 16 vCPUs (AMD EPYC).", "r²SCAN+SOC single point with band energies (65 atoms, 18 k-points, with a search for the band edges over many further k-points): 3.0 min on 16 vCPUs (AMD EPYC).", "Together these used 1.8 vCPU-hours.", "Of these, the runs added for a study of the band edges with spin–orbit coupling (methods run: r²SCAN, r²SCAN+SOC) used 85 vCPU-minutes.", "A calculation may also rest on runs that weren't added for it."]}}